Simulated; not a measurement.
{"formula": "C5H11N3S", "space_group": "P2_1/c", "property": "orbital make-up of the electronic states", "method": {"name": "r²SCAN+rVV10, with Löwdin's projections of the states", "program": "our DFT code", "known_error": "In our tests on 61 crystals, our DFT code and VASP agreed within 0.05 eV on a centre and 1 point on a share nine times in ten, but another choice of orbitals often changes a share by 10 to 60% of itself, and typically moves a centre by 0.1 eV, or by 0.3 for an early metal's d and 0.7 for a metal's p."}, "notes": ["Our DFT code projects the states on free atoms' orbitals, made orthogonal by Löwdin's method, and our own script averages over energy, so counts and shares are approximate.", "A shell's centre is the mean energy of the middle 80% of its filled states, over all its element's atoms, and its marks are the means around their 10% and 90% points. Its count includes its share of the bonds, so a formally empty shell has one too.", "Energies are from the valence-band top, and states are counted down to −12 eV. A shell may have gaps between its marks, so its centre is a mean and needn't be a level. Weight in a distant band can pull a mark far out, and the centre too.", "The shares of the highest filled and the lowest empty state are means over any states that are degenerate with them. Those within 0.3 eV can differ, since a flatter band nearby can outweigh that state.", "The rest of the states lies in shells that aren't named, such as most elements' outer s, or in no orbital, as between the atoms.", "The remaining notes are on the crystal's structure and ground state.", "In a crystal of molecules, the gap in r²SCAN+rVV10 was typically 35 to 45% narrower than by G₀W₀ in our tests."], "caution": "Some of these results are doubtful; see the notes after them.", "values": {"filled_shells": {"C 2p": {"electrons_per_atom": 2.7, "centre_eV": -5.69, "lower_mark_eV": -9.2, "upper_mark_eV": -3.5}, "H 1s": {"electrons_per_atom": 0.6, "centre_eV": -5.96, "lower_mark_eV": -10.5, "upper_mark_eV": -2.8}, "N 2p": {"electrons_per_atom": 3.8, "centre_eV": -5.11, "lower_mark_eV": -10.2, "upper_mark_eV": -0.5}, "S 3p": {"electrons_per_atom": 4.5, "centre_eV": -1.11, "lower_mark_eV": -4.6, "upper_mark_eV": -0.1}}, "shares_within_0.3_eV_of_the_valence_band_top_percent": {"S 3p": 67, "N 2p": 22, "C 2p": 6, "H 1s": 4, "the rest": 2}, "shares_within_0.3_eV_of_the_conduction_band_bottom_percent": {"C 2p": 45, "N 2p": 23, "S 3p": 10, "H 1s": 10, "the rest": 12}, "shares_of_the_highest_filled_state_percent": {"S 3p": 54, "N 2p": 30, "C 2p": 8, "H 1s": 5, "the rest": 3}, "shares_of_the_lowest_empty_state_percent": {"C 2p": 46, "N 2p": 23, "H 1s": 13, "S 3p": 8, "the rest": 10}}, "structure": {"cell": {"a": 6.548, "b": 8.913, "c": 13.075, "beta": 115.87}, "sites": [["C", "4e", 0.1098, 0.1545, 0.1328], ["C", "4e", 0.168, 0.0478, 0.3888], ["C", "4e", 0.1674, 0.5314, 0.7851], ["C", "4e", 0.1985, 0.502, 0.3962], ["C", "4e", 0.2731, 0.6256, 0.4869], ["H", "4e", 0.0467, 0.7149, 0.0156], ["H", "4e", 0.0947, 0.644, 0.7767], ["H", "4e", 0.1412, 0.0207, 0.6218], ["H", "4e", 0.1548, 0.6328, 0.1906], ["H", "4e", 0.1939, 0.1083, 0.9323], ["H", "4e", 0.257, 0.1548, 0.3994], ["H", "4e", 0.2652, -0.0187, 0.4651], ["H", "4e", 0.305, 0.4953, 0.3515], ["H", "4e", 0.3581, 0.581, 0.5731], ["H", "4e", 0.3411, 0.5414, 0.7946], ["H", "4e", 0.386, 0.7067, 0.4742], ["N", "4e", 0.032, 0.0489, 0.1812], ["N", "4e", 0.0577, 0.6949, 0.4674], ["N", "4e", 0.0569, 0.5772, 0.1175], ["S", "4e", 0.3749, 0.2269, 0.1887]], "relaxed_in": "r²SCAN+rVV10", "starting_structure": "a measured one from the Crystallography Open Database"}, "ground_state": {"method": "r²SCAN+rVV10", "program": "our DFT code", "energy_above_hull_meV_per_atom": 135, "magnetic_order": "none"}, "notes_on_the_results": {"notes": ["What a shell has below the lowest energy that is counted, as in the 2s bands of N, O and F, is left out, so its count can be short. That limit may run through a band here, so the marks and centres of H 1s and N 2p may depend on it.", "The remaining notes are on the crystal's structure and ground state.", "Its volume ends 6% smaller and its cell's b ends 6% shorter than in the measured structure from which it began. The calculation leaves out thermal and zero-point expansion."]}, "run_times": {"this_property": ["Our DFT code, r²SCAN+rVV10 single point with density of states (80 atoms, 36 k-points, 315-point k-mesh for the density of states): 86 s on 16 vCPUs (AMD EPYC)."]}}